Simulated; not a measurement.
{"material": "amorphous SiO₂/largely crystalline HfO₂ with an oxide layer of 75% Sc and 25% Be", "family": "dipole layers between amorphous silica and largely crystalline hafnia", "design": {"dopant": "Be", "codopant": "Sc", "share": 75}, "added_cations_1e14_per_cm2": {"Be": 1.81, "Sc": 5.44}, "method": "Learned potentials made this structure. NEP89 quenched the two films, and PET-MAD relaxed them, and then, with every mass set to 25 u, melted the middle of the stack at 5000 K, held it at 3200 K for 4.5 ps, cooled it to 1400 K in 9 ps and then to 100 K, and relaxed it. r²SCAN at 500 eV (PAW, Γ point, dipole correction) then relaxed it for up to 12 steps, towards 0.12 eV/Å. Atoms tagged 0 stayed where the potentials put them, and those tagged 2 moved as one body. The undoped stacks' and crystalline oxides' values were calculated beforehand in the DFT code, with the same PAW files. A threshold shift is the vacuum step of a blank, which is the same stack with a layer of HfO₂, less this stack's.", "check_against_measurements": "This method missed its check: for six elements, differences between mean shifts were 0.32 V off, where 0.25 was allowed and predicting no change gives 0.44. That supports a large change's direction, and not its size. The other quantities are unchecked. No measured shift was compared for Be. Measured with Sc alone, in other stacks: −0.05 V for a whole film of its oxide, with fixed charge taken out (Adachi et al., ECS Transactions 11(4), 157, 2007).", "limits": "There is no silicon channel, gate metal or fixed charge, and the layer was put at the interface by hand. The potentials have no explicit long-range electrostatics. PET-MAD's energies favour large dipoles more than r²SCAN's do, so it probably exaggerates differences between layers. The slab's free faces can set its gap. The melt's height is fixed by an assumed volume for each oxide, which the added thickness mostly repeats.", "note": "This is one small glass. Its step scatters from glass to glass by 0.6 to 1.2 V, depending on the layer, so only the mean of many is a prediction. A state's shares are as the DFT code divides it among the atoms, and another division would give other shares.", "zero_of_the_shifts": "The blank only adds HfO₂ to HfO₂, which should shift nothing, yet its vacuum step lies 0.26 ± 0.05 V from that of the stack with no layer, for an unknown cause. So the zero of these shifts is unsure by about that much, and those from the blank were mostly more negative than the measured ones. This layer's mean shift is negative from the blank and positive from the stack with no layer, so the calculation doesn't show which way it moves a threshold.", "threshold_shift_of_all_cells_V": {"mean": -0.103, "standard_error": 0.061, "cells": 128, "mean_from_the_stack_with_no_layer": 0.162}, "r2SCAN": {"vacuum_step_hafnia_less_silica_eV": -1.453, "slab_gap_eV": 4.32, "highest_filled_state_shares": {"O": 0.93, "Si": 0.03, "Hf": 0.01, "Be": 0.0, "Sc": 0.03}, "lowest_empty_state_shares": {"O": 0.2, "Si": 0.0, "Hf": 0.07, "Be": 0.0, "Sc": 0.73}, "threshold_shift_V": 0.906, "largest_force_left_eV_per_angstrom": 0.115, "dopants": {"Be": {"effective_coordination_number": 2.94, "oxygen_bond_angstrom": 1.561, "share_of_its_oxygens_on_Si": 0.67, "share_of_its_oxygens_on_Hf": 0.5}, "Sc": {"effective_coordination_number": 5.26, "oxygen_bond_angstrom": 2.1, "share_of_its_oxygens_on_Si": 0.37, "share_of_its_oxygens_on_Hf": 0.7}}, "Si_O_Si_bridges": 41, "oxygens_on_one_Si": 14, "O_O_bonds": 0}, "structure_from_the_learned_potentials": {"cell_angstrom": [10.5, 10.5, 29.0], "elements": "O O Si Si O O O O O Si O O O Si Si Si O O Si O Si O O Si O Si O Si O O O O O O O Si Si O Si O Si Si Si O O O Si Si O Si O O O O Si O O Si O O O O O O Si O O O O O Si O Hf O O O O Hf Hf Hf O O O O O Hf O Hf O Hf O O O O Hf Hf O O Hf O O O Hf Hf Hf O O O O Hf O O Hf O O Hf Hf O O O O O O O O Hf O Hf O O O O Hf O O O Hf Hf O Hf O O Hf O O O Be Sc Sc O O Sc O O Sc Sc Be Sc O O O O O", "tags": "0101110001010011111010110011101101100000001000010100000110111011010100112212122211112121211122221212111212221122211211221221111211121221222112121111111111111111111", "positions_angstrom": [[4.548, 9.423, 6.541], [3.156, 0.741, 10.409], [1.286, 8.733, 9.15], [1.536, 0.979, 10.12], [7.898, 5.077, 14.184], [4.476, 8.217, 13.248], [8.358, 1.677, 8.711], [8.595, 7.397, 8.004], [8.01, 4.345, 7.816], [4.713, 6.748, 10.476], [7.079, 8.586, 6.051], [1.046, 2.062, 11.178], [4.397, 6.359, 8.928], [4.321, 5.8, 7.431], [8.346, 1.735, 15.381], [3.087, 8.311, 12.372], [8.655, 8.457, 10.37], [9.695, 3.646, 9.634], [9.367, 4.556, 10.93], [0.946, 1.65, 8.693], [9.338, 7.289, 9.426], [2.76, 8.645, 8.462], [5.874, 1.29, 9.935], [7.47, 3.82, 13.264], [8.089, 6.135, 5.825], [7.242, 4.876, 6.472], [6.524, 9.342, 11.851], [4.32, 1.785, 10.027], [1.006, 1.841, 17.635], [6.336, 0.711, 5.569], [3.7, 7.979, 10.88], [4.424, 5.533, 11.515], [6.229, 2.314, 7.608], [6.636, 8.93, 14.443], [4.183, 3.754, 18.991], [0.662, 1.818, 7.082], [0.393, 9.435, 6.475], [3.767, 2.085, 8.543], [6.037, 2.273, 6.011], [2.039, 2.406, 6.506], [8.977, 3.139, 8.28], [6.831, 1.205, 8.609], [1.444, 10.378, 13.844], [0.237, 0.528, 6.176], [6.647, 10.227, 7.988], [4.456, 2.57, 5.87], [3.451, 2.866, 7.125], [7.423, 8.065, 11.381], [1.895, 8.942, 6.033], [4.464, 4.092, 12.262], [9.952, 2.892, 6.997], [6.951, 3.549, 5.499], [3.434, 4.455, 7.408], [9.718, 8.455, 5.882], [8.378, 7.651, 6.417], [7.943, 2.388, 13.938], [5.839, 3.852, 13.074], [3.227, 8.516, 6.888], [8.194, 7.446, 12.709], [4.251, 3.009, 11.079], [0.13, 9.389, 13.748], [3.613, 6.975, 6.561], [8.113, 3.926, 11.768], [6.298, 7.113, 10.662], [6.135, 9.835, 6.49], [8.942, 5.98, 10.265], [0.512, 7.299, 9.326], [2.712, 5.74, 15.484], [0.296, 9.447, 8.088], [5.799, 5.492, 6.865], [5.629, 9.377, 13.21], [1.145, 9.854, 10.328], [1.462, 0.031, 21.971], [5.296, 8.785, 21.492], [8.416, 7.721, 16.063], [0.093, 0.035, 23.444], [1.298, 7.047, 19.837], [9.298, 1.781, 23.071], [1.461, 7.031, 21.97], [9.298, 8.779, 23.074], [3.535, 1.337, 18.236], [6.529, 7.052, 19.874], [3.41, 9.278, 19.046], [0.884, 0.037, 19.789], [5.342, 7.034, 23.45], [0.632, 5.492, 15.96], [8.153, 0.031, 23.5], [7.809, 3.367, 18.175], [2.573, 1.781, 21.688], [0.147, 5.401, 19.256], [1.225, 1.478, 13.651], [7.237, 0.626, 15.888], [0.094, 7.034, 23.445], [8.153, 3.532, 23.498], [4.046, 8.78, 23.075], [6.71, 7.031, 21.976], [6.49, 8.681, 17.813], [0.046, 5.287, 21.487], [5.196, 8.585, 19.342], [7.821, 1.781, 21.688], [9.69, 0.809, 15.497], [8.692, 1.377, 18.759], [5.138, 1.916, 19.363], [1.461, 3.531, 21.97], [2.642, 10.084, 17.435], [8.153, 7.03, 23.501], [5.342, 0.033, 23.449], [7.822, 5.282, 21.687], [6.347, 1.935, 17.848], [7.975, 7.147, 18.038], [7.824, 8.78, 21.688], [5.342, 3.533, 23.45], [4.045, 5.28, 23.076], [3.788, 8.915, 16.349], [1.371, 3.458, 19.807], [4.046, 1.78, 23.077], [7.358, 6.963, 14.618], [9.284, 7.046, 19.549], [0.047, 8.785, 21.488], [5.295, 5.286, 21.493], [9.408, 3.752, 19.316], [0.093, 3.532, 23.443], [2.901, 3.532, 23.498], [1.872, 7.304, 12.617], [6.538, 3.476, 19.892], [10.47, 1.866, 19.394], [1.543, 5.008, 17.752], [6.711, 0.03, 21.977], [6.149, 0.007, 19.717], [8.577, 2.984, 16.378], [9.708, 5.822, 17.4], [2.901, 0.031, 23.499], [4.067, 6.99, 16.372], [0.046, 1.786, 21.486], [2.575, 8.781, 21.684], [5.317, 0.319, 13.827], [9.298, 5.281, 23.072], [6.71, 3.532, 21.976], [5.295, 1.786, 21.492], [2.557, 3.23, 17.992], [1.02, 8.814, 17.458], [2.9, 7.031, 23.498], [0.128, 8.659, 19.331], [2.573, 5.281, 21.686], [0.092, 4.8, 11.955], [7.051, 5.276, 17.965], [6.308, 10.427, 14.935], [0.894, 2.03, 15.58], [7.412, 0.042, 17.968], [2.566, 9.802, 12.83], [1.71, 10.452, 15.49], [5.5, 5.299, 19.358], [3.183, 3.98, 13.312], [5.666, 6.469, 15.459], [1.23, 3.29, 12.655], [10.117, 9.1, 15.962], [2.94, 4.25, 14.896], [0.005, 7.478, 13.045], [4.434, 6.739, 18.304], [2.762, 3.137, 15.985], [0.14, 7.132, 14.965], [9.069, 9.192, 18.051], [0.581, 3.916, 14.749]]}, "structure_after_r2SCAN": {"cell_angstrom": [10.5, 10.5, 29.0], "elements": "O O Si Si O O O O O Si O O O Si Si Si O O Si O Si O O Si O Si O Si O O O O O O O Si Si O Si O Si Si Si O O O Si Si O Si O O O O Si O O Si O O O O O O Si O O O O O Si O Hf O O O O Hf Hf Hf O O O O O Hf O Hf O Hf O O O O Hf Hf O O Hf O O O Hf Hf Hf O O O O Hf O O Hf O O Hf Hf O O O O O O O O Hf O Hf O O O O Hf O O O Hf Hf O Hf O O Hf O O O Be Sc Sc O O Sc O O Sc Sc Be Sc O O O O O", "tags": "0101110001010011111010110011101101100000001000010100000110111011010100112212122211112121211122221212111212221122211211221221111211121221222112121111111111111111111", "positions_angstrom": [[4.548, 9.423, 6.541], [3.136, 0.727, 10.401], [1.286, 8.733, 9.15], [1.52, 0.964, 10.109], [7.975, 4.891, 14.125], [4.514, 8.037, 13.276], [8.358, 1.677, 8.711], [8.595, 7.397, 8.004], [8.01, 4.345, 7.816], [4.788, 6.687, 10.463], [7.079, 8.586, 6.051], [1.001, 2.037, 11.16], [4.397, 6.359, 8.928], [4.321, 5.8, 7.431], [8.471, 1.528, 15.285], [3.161, 8.174, 12.351], [8.685, 8.426, 10.377], [9.752, 3.646, 9.598], [9.424, 4.518, 10.914], [0.946, 1.65, 8.693], [9.35, 7.266, 9.419], [2.76, 8.645, 8.462], [5.87, 1.27, 9.931], [7.547, 3.642, 13.201], [8.089, 6.135, 5.825], [7.242, 4.876, 6.472], [6.55, 9.221, 11.89], [4.314, 1.75, 10.012], [1.18, 1.591, 17.562], [6.336, 0.711, 5.569], [3.803, 7.929, 10.87], [4.538, 5.477, 11.524], [6.229, 2.314, 7.608], [6.677, 8.728, 14.459], [4.347, 3.522, 18.904], [0.662, 1.818, 7.082], [0.393, 9.435, 6.475], [3.767, 2.085, 8.543], [6.037, 2.273, 6.011], [2.039, 2.406, 6.506], [8.977, 3.139, 8.28], [6.831, 1.205, 8.609], [1.528, 10.227, 13.782], [0.237, 0.528, 6.176], [6.647, 10.227, 7.988], [4.456, 2.57, 5.87], [3.451, 2.866, 7.125], [7.471, 7.98, 11.378], [1.895, 8.942, 6.033], [4.536, 4.017, 12.237], [9.952, 2.892, 6.997], [6.951, 3.549, 5.499], [3.434, 4.455, 7.408], [9.718, 8.455, 5.882], [8.378, 7.651, 6.417], [8.03, 2.204, 13.858], [5.918, 3.673, 13.003], [3.227, 8.516, 6.888], [8.248, 7.314, 12.678], [4.226, 2.987, 11.039], [0.243, 9.198, 13.696], [3.613, 6.975, 6.561], [8.188, 3.81, 11.71], [6.377, 7.035, 10.61], [6.135, 9.835, 6.49], [8.983, 5.946, 10.261], [0.512, 7.299, 9.326], [2.831, 5.576, 15.442], [0.296, 9.447, 8.088], [5.799, 5.492, 6.865], [5.658, 9.209, 13.249], [1.13, 9.845, 10.326], [1.629, -0.217, 21.883], [5.464, 8.537, 21.404], [8.54, 7.494, 15.997], [0.261, -0.213, 23.356], [1.475, 6.804, 19.741], [9.466, 1.533, 22.984], [1.628, 6.783, 21.882], [9.466, 8.531, 22.986], [3.717, 1.119, 18.132], [6.695, 6.815, 19.783], [3.58, 9.055, 18.935], [1.065, -0.209, 19.702], [5.509, 6.786, 23.362], [0.763, 5.304, 15.894], [8.321, -0.217, 23.412], [7.981, 3.138, 18.097], [2.741, 1.533, 21.6], [0.308, 5.165, 19.18], [1.32, 1.329, 13.587], [7.377, 0.423, 15.821], [0.262, 6.786, 23.357], [8.321, 3.284, 23.41], [4.214, 8.532, 22.987], [6.878, 6.783, 21.888], [6.66, 8.458, 17.736], [0.214, 5.039, 21.399], [5.361, 8.357, 19.257], [7.989, 1.533, 21.6], [9.812, 0.603, 15.399], [8.869, 1.142, 18.678], [5.312, 1.684, 19.272], [1.629, 3.283, 21.883], [2.8, 9.89, 17.345], [8.32, 6.782, 23.413], [5.51, -0.215, 23.361], [7.99, 5.034, 21.599], [6.518, 1.709, 17.77], [8.137, 6.906, 17.98], [7.992, 8.532, 21.6], [5.51, 3.285, 23.362], [4.213, 5.032, 22.988], [3.973, 8.756, 16.256], [1.547, 3.208, 19.728], [4.214, 1.532, 22.989], [7.449, 6.778, 14.57], [9.453, 6.822, 19.484], [0.214, 8.537, 21.4], [5.463, 5.038, 21.405], [9.586, 3.508, 19.228], [0.261, 3.284, 23.355], [3.068, 3.284, 23.41], [1.955, 7.153, 12.549], [6.708, 3.239, 19.806], [10.641, 1.625, 19.316], [1.672, 4.758, 17.676], [6.878, -0.218, 21.889], [6.322, -0.225, 19.633], [8.733, 2.764, 16.293], [9.849, 5.608, 17.34], [3.069, -0.217, 23.411], [4.204, 6.825, 16.294], [0.214, 1.538, 21.398], [2.742, 8.533, 21.596], [5.363, 0.145, 13.881], [9.465, 5.033, 22.985], [6.877, 3.284, 21.888], [5.462, 1.538, 21.404], [2.717, 2.998, 17.917], [1.198, 8.568, 17.358], [3.068, 6.783, 23.41], [0.315, 8.419, 19.237], [2.741, 5.033, 21.598], [0.131, 4.778, 11.961], [7.207, 5.039, 17.885], [6.379, 10.232, 14.95], [1.009, 1.846, 15.522], [7.592, -0.189, 17.893], [2.657, 9.669, 12.77], [1.845, 10.289, 15.417], [5.652, 5.062, 19.263], [3.268, 3.893, 13.288], [5.772, 6.219, 15.396], [1.287, 3.214, 12.646], [10.253, 8.864, 15.899], [3.087, 4.099, 14.862], [0.09, 7.279, 12.972], [4.6, 6.523, 18.208], [2.888, 2.962, 15.906], [0.248, 6.928, 14.89], [9.253, 8.956, 17.96], [0.66, 3.739, 14.694]]}, "run_times": ["melt and quench of 2 cells with the learned potential PET-MAD, 64 runs (163 atoms): 2,626 to 5,977 s each on 4 vCPUs (AMD EPYC, Intel Xeon).", "r²SCAN relaxation, 128 runs (163 atoms): 97 to 1,027 s each on 16 vCPUs (AMD EPYC, Intel Xeon).", "HSE06 single point, 4 runs (163 atoms): 608 to 987 s each on 16 vCPUs (AMD EPYC, Intel Xeon)."]}